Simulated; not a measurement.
{"formula": "Sr3MgSb2O9", "space_group": "P-3m1", "property": "Raman spectrum", "method": {"name": "harmonic modes at Γ, from force constants, Born charges and Raman tensors by perturbation theory in r²SCAN, with Placzek's formula for a powder's areas at 532 nm and 300 K, off resonance", "program": "The DFT code, with our own scripts for the modes, their symmetries and their areas", "known_error": "In our tests on 40 insulators, half of 110 measured Raman lines were met within 1.4%, and nine in ten within 7%; none of those crystals had an imaginary mode at Γ."}, "notes": ["Strongest means of largest area. Widths aren't calculated, and a narrow line may stand taller.", "Only a few kinds of bond are examined in naming a mode's motion, so it may also stretch others.", "The values leave out spin–orbit coupling.", "The remaining notes are on the crystal's structure and ground state.", "The gap in r²SCAN is typically 20 to 30% too narrow, by our tests."], "caution": "Some of these results are doubtful; see the notes after them.", "values": {"lines_allowed_by_symmetry": 9, "strongest_line_cm-1": null, "strongest_line_percent_of_area": null, "strongest_line_efficiency_1e-9_per_cm_per_sr": null, "total_efficiency_1e-9_per_cm_per_sr": null, "lines": [{"frequency_cm-1": 103, "symmetry": "Eg", "area_percent_of_strongest": null, "kinetic_energy_and_motion": "Sr 72%, O 17%"}, {"frequency_cm-1": 109, "symmetry": "Eg", "area_percent_of_strongest": null, "kinetic_energy_and_motion": "O 63%, Sr 25%"}, {"frequency_cm-1": 119, "symmetry": "A1g", "area_percent_of_strongest": null, "kinetic_energy_and_motion": "Sr 94%"}, {"frequency_cm-1": 260, "symmetry": "A1g", "area_percent_of_strongest": null, "kinetic_energy_and_motion": "Sb 78%, O 18%"}, {"frequency_cm-1": 286, "symmetry": "Eg", "area_percent_of_strongest": null, "kinetic_energy_and_motion": "Sb 59%, O 40%"}, {"frequency_cm-1": 369, "symmetry": "Eg", "area_percent_of_strongest": null, "kinetic_energy_and_motion": "O 87%"}, {"frequency_cm-1": 426, "symmetry": "A1g", "area_percent_of_strongest": null, "kinetic_energy_and_motion": "O 86%"}, {"frequency_cm-1": 674, "symmetry": "Eg", "area_percent_of_strongest": null, "kinetic_energy_and_motion": "O 93%; stretches Sb–O"}, {"frequency_cm-1": 814, "symmetry": "A1g", "area_percent_of_strongest": null, "kinetic_energy_and_motion": "O 95%; stretches Sb–O"}], "optical_modes_by_where_symmetry_allows_them": {"Raman": "4A1g + 5Eg", "infrared": "7A2u + 9Eu", "neither Raman nor infrared": "2A1u + A2g"}, "mean_electronic_permittivity": 3.71}, "structure": {"cell": {"a": 5.638, "c": 6.935}, "sites": [["Sr", "1a", 0, 0, 0], ["Sr", "2d", "1/3", "2/3", 0.3481], ["Mg", "1b", 0, 0, 0.5], ["Sb", "2d", "1/3", "2/3", 0.8264], ["O", "3e", 0.5, 0, 0], ["O", "6i", 0.1687, 0.8313, 0.674]], "relaxed_in": "r²SCAN", "starting_structure": "a calculated one from the Alexandria database"}, "ground_state": {"method": "r²SCAN", "program": "dft", "energy_above_hull_meV_per_atom": 0, "magnetic_order": "none"}, "notes_on_the_results": {"notes": ["By the unsettled areas, the line of largest area, at 814 cm⁻¹ and of symmetry A1g, has an efficiency of 208 × 10⁻⁹ per cm and steradian, and 54% of the area of all the lines. Together, they have 381 × 10⁻⁹ per cm and steradian.", "No strongest line or area counts as a value, since the structure is unstable as calculated.", "In the vibration at 814 cm⁻¹, with the largest move of an atom taken as 0.1 Å, the first-order changes of length include −0.01 to +0.11 Å for Sb–O (1.92 to 2.02 Å long, and changing most at 1.92) and −0.10 Å for Mg–O (2.04 Å long).", "For the three strongest lines by the unsettled areas, the sites with at least 15% of the kinetic energy are: O2 (95%) in the A1g line at 814 cm⁻¹; Sb (78%) and O2 (18%) in the A1g line at 260 cm⁻¹; O2 (87%) in the Eg line at 369 cm⁻¹. An element's sites are numbered in the structure's order.", "With a least direct gap of only 2.25 eV in r²SCAN, the Raman strengths are rough, and in our test a gap of 1.2 eV gave ZnO the wrong strongest line. They grow fast as a gap narrows, so any error in the gap shows in them, and a laser of 2.33 eV that is near the real gap, or above it, gives other strengths, by resonance.", "An imaginary frequency means that in r²SCAN the crystal would distort along that vibration. Moving the atoms along the vibration at 71i cm⁻¹ would lower the space group to P321.", "An imaginary mode, A1u at 71i cm⁻¹, isn't Raman-active, and so isn't among the lines.", "Its harmonic spectrum, by frozen waves, has a mode of 137i cm⁻¹ at A, so the crystal may distort at 0 K, and all of this is for the undistorted structure."]}, "run_times": {"this_property": ["r²SCAN DFPT Γ-point phonons, permittivity and Born charges with their ground state (15 atoms, 100 k-points, further k-points of its own for the field's response): 43 s on 16 vCPUs (AMD EPYC).", "r²SCAN DFPT Raman tensors and χ⁽²⁾ with their ground state (15 atoms, 4×4×4 k-mesh, 180-point k-mesh for the density and further k-points of its own for the field's response): 2.0 min on 16 vCPUs (Intel Xeon).", "Together these used 43 vCPU-minutes."]}}